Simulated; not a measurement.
{"series": "Displacing an atom X, bonded to 4 A, in crystals AX of the zinc blende structure, with the kick's direction fixed (random direction 2, along [−0.08 −1 −0.75], 33° from pointing at a bonded neighbour)", "what_changes": "the crystal", "about": "These values are gathered from the members' own records, and the series may have further members that aren't given here. A pair of members is compared in the methods that have both. The methods disagree on it if two put it in opposite orders, each by more than any stated margin, and it's otherwise too close to tell if one is within that margin. Signs are counted likewise. A percentage is null where the mean size is within the margin. Agreement between methods doesn't show that they're right.", "quantities": [{"quantity": "the threshold displacement energy for any lasting damage, in eV", "methods_and_checks": ["Molecular dynamics in r²SCAN, in VASP, from rest, in cells of about 140 to 200 atoms. The damage may be among any of the crystal's elements, and not only the struck one. In tetrahedral semiconductors this method passed its check against measurements. It sets r²SCAN's least threshold for a vacancy and an interstitial, over 10 to 16 directions, against one study's least threshold for each atom, as measured by irradiation with electrons: Si in Si, 10.4 against 12.9 eV (−19%, Loferski and Rappaport, Phys. Rev. 111, 432 (1958)); Ge in Ge, 9.52 against 14.5 eV (−34%, Loferski and Rappaport, Phys. Rev. 111, 432 (1958)); C in diamond, 31.1 against 35 eV (−11%, Phys. Rev. B 14, 3690 (1976)); C in SiC (3C), 18 against 21 eV (−14%, Limoge, C. R. Physique 9, 370 (2008)); As in GaAs, 10.4 against 10 eV (+4%, Barry et al., IEEE Trans. Nucl. Sci. 37, 1726 (1990)); P in InP, 10.4 against 8 eV (+30%, Massarani and Bourgoin, Phys. Rev. B 34, 2470 (1986)); Ga in GaN, 23.7 against 19 eV (+25%, IEEE Trans. Nucl. Sci. (2002)). The median error is 19%, against a pass mark of 25%. Of the 13 pairs whose measured values differ by a factor of 1.5 or more, 11 are in the right order, against a mark of 80%, and the error in their log ratios is 32% of those ratios' size, against a mark of 50%. Our rule for an empty site was changed after InP's first results had been seen. That is 7 of the 14 atoms that were planned, and the rest were left out for their cost and their little use in chips. Indium in InP wasn't among them, as its two measurements disagree (3 to 4 eV, and 6.7), but our 10.4 eV is at least 55% over both, and with 6.7 the pairs' order would just miss its mark. Our damage may be among any element and has to last only a picosecond or less, whereas a measurement is put down to one element, and sees only defects that last far longer."], "members": [{"member": "As in AlAs", "r²SCAN": 44.8}, {"member": "As in GaAs", "note": "In this direction the damage was watched three times as long as in others, since that of one kick had healed, or seemed to change, after the usual time.", "r²SCAN": 26.0}, {"member": "C in SiC", "note": "The damage at 29.7 eV lies in a narrow window, since the next stronger kick that was tried, 32.6 eV, left none.", "r²SCAN": 28.4}, {"member": "Ge in SiGe", "note": "This ordered crystal stands in for the alloy in chips, which is random. At 51.4 eV the atoms were still rearranging when the time ran out. A repeat (r²SCAN in a larger cell) gave 31.1 eV for any damage, and not 16.4. The damage at 17.2 eV lies in a narrow window, since the next stronger kick that was tried, 20.6 eV, left none.", "r²SCAN": 16.4}, {"member": "N in BN", "r²SCAN": 31.1}, {"member": "P in GaP", "r²SCAN": 19.7}, {"member": "P in InP", "note": "At 15.7 eV a site of P is filled only by an atom of In that is 0.52 bonds from it, and could also be called empty, so the threshold for a vacancy may rest on our rule for an empty site.", "r²SCAN": 15.0}, {"member": "Sb in AlSb", "note": "The site that is emptied is one of Al.", "r²SCAN": 23.7}, {"member": "Sb in GaSb", "note": "The site that is emptied is one of Ga.", "r²SCAN": 16.4}]}, {"quantity": "the threshold displacement energy for a vacancy and an interstitial, in eV", "methods_and_checks": ["Molecular dynamics in r²SCAN, in VASP, from rest, in cells of about 140 to 200 atoms. The damage may be among any of the crystal's elements, and not only the struck one. In tetrahedral semiconductors this method passed its check against measurements. It sets r²SCAN's least threshold for a vacancy and an interstitial, over 10 to 16 directions, against one study's least threshold for each atom, as measured by irradiation with electrons: Si in Si, 10.4 against 12.9 eV (−19%, Loferski and Rappaport, Phys. Rev. 111, 432 (1958)); Ge in Ge, 9.52 against 14.5 eV (−34%, Loferski and Rappaport, Phys. Rev. 111, 432 (1958)); C in diamond, 31.1 against 35 eV (−11%, Phys. Rev. B 14, 3690 (1976)); C in SiC (3C), 18 against 21 eV (−14%, Limoge, C. R. Physique 9, 370 (2008)); As in GaAs, 10.4 against 10 eV (+4%, Barry et al., IEEE Trans. Nucl. Sci. 37, 1726 (1990)); P in InP, 10.4 against 8 eV (+30%, Massarani and Bourgoin, Phys. Rev. B 34, 2470 (1986)); Ga in GaN, 23.7 against 19 eV (+25%, IEEE Trans. Nucl. Sci. (2002)). The median error is 19%, against a pass mark of 25%. Of the 13 pairs whose measured values differ by a factor of 1.5 or more, 11 are in the right order, against a mark of 80%, and the error in their log ratios is 32% of those ratios' size, against a mark of 50%. Our rule for an empty site was changed after InP's first results had been seen. That is 7 of the 14 atoms that were planned, and the rest were left out for their cost and their little use in chips. Indium in InP wasn't among them, as its two measurements disagree (3 to 4 eV, and 6.7), but our 10.4 eV is at least 55% over both, and with 6.7 the pairs' order would just miss its mark. Our damage may be among any element and has to last only a picosecond or less, whereas a measurement is put down to one element, and sees only defects that last far longer."], "members": [{"member": "As in AlAs", "r²SCAN": 44.8}, {"member": "As in GaAs", "note": "In this direction the damage was watched three times as long as in others, since that of one kick had healed, or seemed to change, after the usual time.", "r²SCAN": 26.0}, {"member": "C in SiC", "note": "The damage at 29.7 eV lies in a narrow window, since the next stronger kick that was tried, 32.6 eV, left none.", "r²SCAN": 34.2}, {"member": "Ge in SiGe", "note": "This ordered crystal stands in for the alloy in chips, which is random. At 51.4 eV the atoms were still rearranging when the time ran out. A repeat (r²SCAN in a larger cell) gave 31.1 eV for any damage, and not 16.4. The damage at 17.2 eV lies in a narrow window, since the next stronger kick that was tried, 20.6 eV, left none.", "r²SCAN": 49.1}, {"member": "N in BN", "r²SCAN": 31.1}, {"member": "P in GaP", "r²SCAN": 19.7}, {"member": "P in InP", "note": "At 15.7 eV a site of P is filled only by an atom of In that is 0.52 bonds from it, and could also be called empty, so the threshold for a vacancy may rest on our rule for an empty site.", "r²SCAN": 16.4}, {"member": "Sb in AlSb", "note": "The site that is emptied is one of Al.", "r²SCAN": 23.7}, {"member": "Sb in GaSb", "note": "The site that is emptied is one of Ga.", "r²SCAN": 16.4}]}, {"quantity": "the energy stored in the relaxed damage that the weakest damaging kick leaves, in eV", "methods_and_checks": ["Single points in VASP, without spin, on the damage that r²SCAN's molecular dynamics left, relaxed in r²SCAN. The members' damage may be of different kinds. These energies haven't been checked against measurements."], "members": [{"member": "As in AlAs", "r²SCAN": 12.76, "PBEsol": 10.82, "RPBE": 11.35, "HSE06": 12.64}, {"member": "As in GaAs", "note": "In this direction the damage was watched three times as long as in others, since that of one kick had healed, or seemed to change, after the usual time.", "r²SCAN": 8.83, "PBEsol": 7.17, "RPBE": 7.17, "HSE06": 8.99}, {"member": "C in SiC", "note": "The damage at 29.7 eV lies in a narrow window, since the next stronger kick that was tried, 32.6 eV, left none.", "r²SCAN": 6.41, "PBEsol": 5.76, "RPBE": 5.94, "HSE06": 6.32}, {"member": "Ge in SiGe", "note": "This ordered crystal stands in for the alloy in chips, which is random. At 51.4 eV the atoms were still rearranging when the time ran out. A repeat (r²SCAN in a larger cell) gave 31.1 eV for any damage, and not 16.4. The damage at 17.2 eV lies in a narrow window, since the next stronger kick that was tried, 20.6 eV, left none.", "r²SCAN": 3.0, "PBEsol": 2.54, "RPBE": 2.67, "HSE06": 3.02}, {"member": "N in BN", "r²SCAN": 14.61, "PBEsol": 13.94, "RPBE": 14.35, "HSE06": 14.49}, {"member": "P in GaP", "r²SCAN": 7.32, "PBEsol": 6.25, "RPBE": 6.34, "HSE06": 7.38}, {"member": "P in InP", "note": "At 15.7 eV a site of P is filled only by an atom of In that is 0.52 bonds from it, and could also be called empty, so the threshold for a vacancy may rest on our rule for an empty site.", "r²SCAN": 3.79, "PBEsol": 3.29, "RPBE": 3.44, "HSE06": 3.84}, {"member": "Sb in AlSb", "note": "The site that is emptied is one of Al.", "r²SCAN": 3.84, "PBEsol": 3.15, "RPBE": 3.17, "HSE06": 4.11}, {"member": "Sb in GaSb", "note": "The site that is emptied is one of Ga.", "r²SCAN": 3.78, "PBEsol": 2.85, "RPBE": 2.81, "HSE06": 4.39}], "agreement": {"margin": 0.2, "all methods": {"on_each_member's_sign": {"agree": 9, "disagree": 0}, "on_each_pair's_order": {"agree": 32, "disagree": 3, "too_close_to_tell": 1}}, "PBEsol against r²SCAN": {"on_each_member's_sign": {"agree": 9, "disagree": 0}, "on_each_pair's_order": {"agree": 33, "disagree": 0, "too_close_to_tell": 3}, "mean_difference": -0.952, "mean_absolute_difference_as_percent_of_the_mean_size": 13.3, "mean_absolute_difference_in_changes_between_members_as_percent_of_their_mean_size": 12.1}, "RPBE against r²SCAN": {"on_each_member's_sign": {"agree": 9, "disagree": 0}, "on_each_pair's_order": {"agree": 32, "disagree": 0, "too_close_to_tell": 4}, "mean_difference": -0.789, "mean_absolute_difference_as_percent_of_the_mean_size": 11.0, "mean_absolute_difference_in_changes_between_members_as_percent_of_their_mean_size": 12.2}, "HSE06 against r²SCAN": {"on_each_member's_sign": {"agree": 9, "disagree": 0}, "on_each_pair's_order": {"agree": 33, "disagree": 0, "too_close_to_tell": 3}, "mean_difference": 0.0933, "mean_absolute_difference_as_percent_of_the_mean_size": 2.3, "mean_absolute_difference_in_changes_between_members_as_percent_of_their_mean_size": 5.3}}}]}